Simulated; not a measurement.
{"formula": "Mn3Al2Si3", "space_group": "P-1", "property": "surface energy and work function", "of": {"face": "(0 0 1)", "terminations": ["half a plane of Si, with Mn at 0.39 Å and Al at 0.68 Å beneath it as cut", "half a plane of Si, with Mn at 0.78 Å beneath it as cut"]}, "method": {"name": "r²SCAN on a slab", "program": "dft", "known_error": "In our r²SCAN tests on four faces of Fe and Ni, work functions were 0.25 to 1.0 eV too low, and Fe's mean surface energy matched measurement; other magnets' are untested."}, "notes": ["The slab was started in the crystal's magnetic order, and no other was tried at the face.", "The surface stress is rough: in our test on one face of a metal, it went from 0.8 to 1.9 N/m with the mesh and the thickness.", "The moments are sizes, for each element's outermost atoms, however deep those lie. Each is within a sphere whose radius is about 0.4 of its atom's shortest bond, so a change in that bond at the face changes the value by that alone.", "The cut leaves half of one plane on each side, and a face that ends in a whole plane can have very different values.", "The slab's two sides differ, so its energy and stress are their means, and any pair of numbers is in the order of the terminations.", "The slab is bare and stoichiometric. A learned potential (PET-OMat) chose its cut and starting positions, from which r²SCAN relaxed it, with its middle held. A reconstruction may have been missed, and no other thickness was tried.", "The remaining notes are on the crystal's structure and ground state.", "r²SCAN can give a metal moments that are too large, or that the real one lacks, and can choose the wrong order."], "caution": "The crystal's structure or ground state is in some doubt; see the notes after the results.", "values": {"mean_surface_energy_J_per_m2": 1.79, "work_function_eV": [4.16, 4.18], "mean_tensile_surface_stress_averaged_over_directions_N_per_m": 0.5, "outer_atoms_move_out_from_slab_middle_A": [{"Si": 0.15}, {"Si": -0.04}], "moment_within_spheres_of_topmost_atoms_μB": [{"Mn": {"least": 3.33, "greatest": 3.7}}, {"Mn": {"least": 3, "greatest": 3.44}}], "their_moment_within_spheres_in_the_crystal_μB": [{"Mn": 1.44}, {"Mn": 1.78}]}, "structure": {"cell": {"a": 4.698, "b": 6.312, "c": 7.54, "alpha": 99.7, "beta": 106.91, "gamma": 101.34}, "sites": [["Mn", "2i", 0.0201, 0.3006, 0.4077], ["Mn", "2i", 0.1263, 0.3269, 0.0625], ["Mn", "2i", 0.3867, 0.0451, 0.2292], ["Al", "2i", 0.0783, 0.6617, 0.275], ["Al", "2i", 0.4084, 0.6787, 0.0213], ["Si", "2i", 0.1658, 0.9882, 0.8817], ["Si", "2i", 0.2754, 0.046, 0.5278], ["Si", "2i", 0.4541, 0.5645, 0.6525]], "relaxed_in": "r²SCAN", "starting_structure": "a guess, made by putting other elements into another crystal's structure, and relaxing or resizing it with learned potentials", "slab": {"atoms": 64, "thickness_A": 14.0, "surface_cell": {"a": 4.7, "b": 12.58, "gamma": 79.9}}}, "ground_state": {"method": "r²SCAN", "program": "dft", "energy_above_hull_meV_per_atom": 78, "magnetic_order": "antiferromagnetic"}, "notes_on_the_results": {"notes": ["The cut breaks 17.2 Mn–Si (2.34 to 2.51 Å), 10.3 Mn–Al (2.46 to 2.60 Å), 10.3 Mn–Mn (2.64 to 3.02 Å), 6.9 Al–Al (2.79 to 2.88 Å) and 6.9 Al–Si (2.44 to 2.83 Å) bonds per nm², besides 5.2 Al–Si (2.95 to 3.09 Å) contacts, for the two new faces together.", "Another cut of this face gives 1.81 J/m², as the mean of its two sides.", "The remaining notes are on the crystal's structure and ground state.", "Against the structure on which the magnetic orders were first compared, the lowest one's relaxation strains the crystal by up to 3.7% and shifts atoms by up to 0.42 Å."]}, "run_times": {"this_property": ["The learned potential PET-OMat, first guess at the structure, which DFT may not use (32 atoms): 11 s on 4 vCPUs (AMD EPYC).", "The learned potential PET-OMat, screening and relaxations of candidate slabs, 5 runs: from 49 s (at most 96 atoms, 1 face) to 3.2 min (at most 96 atoms, 9 faces) on 16 vCPUs, summing to 9.2 min.", "r²SCAN relaxation in a fixed cell, 4 runs (spin-polarised, cell with vacuum): from 2.0 min (32 atoms, 40 k-points, 6 steps) to 7.0 min (96 atoms, 15 k-points, 7 steps) on 16 vCPUs, summing to 15 min.", "r²SCAN single point, 7 runs (spin-polarised): from 2.8 min (32 atoms, 96 k-points, cell with vacuum) to 7.4 min (64 atoms, 60 k-points, cell with vacuum) on 16 vCPUs (Intel Xeon), summing to 33 min.", "Together these used 15 vCPU-hours.", "These runs were for 4 cuts of its faces together."]}}